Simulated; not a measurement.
{"formula": "RbGaSn2F8", "space_group": "P-1", "property": "spin–orbit splittings at the band edges", "method": {"name": "r²SCAN with spin–orbit coupling", "program": "dft", "known_error": "In our tests on 11 semiconductors with no atom heavier than tellurium, r²SCAN's split-off energies were typically 5% under the measured ones (in Carrier and Wei, arXiv:cond-mat/0403409), while its gaps are usually too narrow, and its spin splittings have had only one test against measurement (Sakano et al., arXiv:1205.3005)."}, "notes": ["The bands, and so the gap, were made self-consistent with spin–orbit coupling, with no atom moved.", "The crystal has an inversion, which with time reversal keeps every level twofold, so no band's spins are split.", "Coordinates of k are in the reciprocal axes of the conventional cell.", "The remaining notes are on the crystal's structure and ground state.", "The gap of a halide in r²SCAN+rVV10 is typically 25 to 35% too narrow, by our tests."], "caution": "The crystal's structure or ground state is in some doubt; see the notes after the results.", "values": {"r²SCAN_gap_without_the_coupling_eV": 3.7, "r²SCAN_gap_with_the_coupling_eV": 3.69, "valence_top_at": "near k = (0.13, 0.19, −0.1)", "conduction_bottom_at": "zone-boundary point k = (0, 0.5, 0)", "valence_spin_splitting_meV": 0, "valence_spin_splitting_coefficient_α_eV_Å": 0, "conduction_spin_splitting_meV": 0, "conduction_spin_splitting_coefficient_α_eV_Å": 0}, "structure": {"cell": {"a": 4.906, "b": 6.407, "c": 6.647, "alpha": 107.01, "beta": 102.89, "gamma": 97.21}, "sites": [["Rb", "1a", 0, 0, 0], ["Ga", "1f", 0.5, 0, 0.5], ["Sn", "2i", 0.7429, 0.5549, 0.2586], ["F", "2i", 0.3859, 0.2441, 0.4272], ["F", "2i", 0.1223, 0.8373, 0.3652], ["F", "2i", 0.412, 0.1336, 0.7686], ["F", "2i", 0.2773, 0.4429, 0.0721]], "relaxed_in": "r²SCAN+rVV10", "starting_structure": "a calculated one from the Alexandria database"}, "ground_state": {"method": "r²SCAN+rVV10", "program": "dft", "energy_above_hull_meV_per_atom": 19, "magnetic_order": "none"}, "notes_on_the_results": {"notes": ["Without the coupling, neither edge is a threefold level that lies clear of the other bands, so no split-off energy is given.", "The remaining notes are on the crystal's structure and ground state.", "The crystal's strongest bonds, judged by their lengths, formed layers before its relaxation, and now form a three-dimensional network."]}, "run_times": {"this_property": ["r²SCAN single point (12 atoms, 48 k-points): 10 s on 4 vCPUs (Intel Xeon).", "r²SCAN single point (12 atoms, 200 k-points): 11 s on 16 vCPUs (Intel Xeon).", "r²SCAN single point with band energies (12 atoms, 48 k-points, bands at 198 k-points): 13 s on 16 vCPUs (Intel Xeon).", "r²SCAN single point with band energies (12 atoms, 48 k-points, bands at 30 k-points): 12 s on 4 vCPUs (Intel Xeon).", "r²SCAN+SOC single point with band energies (12 atoms, 48 k-points, with a search for the band edges over many further k-points): 17 s on 16 vCPUs (Intel Xeon).", "Together these used 12 vCPU-minutes."]}}